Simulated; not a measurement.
{"property": "migration barrier of a dopant or an impurity", "host": "CaF2", "host_structure": "fluorite-type", "guest": "Co", "defect": "interstitial Co", "charge": 2, "unpaired_electrons": 3, "choice_of_charge": "A rough first look in r²SCAN tried the charges +3, +2, +1 and 0. This one was taken as the lowest of those over part of the gap. It needn't be the stable one at a given Fermi level.", "definition": "The highest point of the lowest path that was found on which the guest can travel without end in at least one direction, counted from the defect's lowest form (a form is a relaxed local minimum), at a fixed charge and spin. As for diffusion in equilibrium, the path needn't pass through that form, though a guest that starts there has to get out of it first. The guest may take a host atom's site while that atom stays beside it (within 3.3 Å for the lowest form, unless the path has a lower one, and about 4.7 Å on the way, or 0.3 Å more in the larger cell). It leaves out the energy to form the defect, and any trapping at others.", "method": "Plane-wave PAW DFT in our DFT code, on the host's r²SCAN lattice, with the supercell fixed and all atoms free. Forms were relaxed from many starts and joined by climbing-image elastic bands, in r²SCAN at 420 eV, in 81 sites with one mean-value k-point. The search then went on from its low forms and hops in 324 sites with the Γ point. In all it took 82 relaxations and 97 bands in r²SCAN. r²SCAN's barrier is from single points on the deciding structures, at 520 eV with one mean-value k-point. HSE06's adds to each of those the change from r²SCAN to HSE06 in the 81-site cell, where both relaxed the forms and the bands. HSE06 had no search of its own. The number of unpaired electrons was held, and a path on which it changes could be lower. A charged cell has a uniform background, and no correction, which would nearly cancel in a barrier. There is no zero-point, thermal, spin–orbit or added dispersion term.", "known_errors": "Against measured barriers of interstitials, r²SCAN missed 13 in covalent semiconductors, mostly silicon, by 0.11 eV on average (at worst 0.75 too low); 5 of H, Li and He in TiO₂, SnO₂ and In₂O₃ by 0.42 eV on average (at worst 1.15 too low); and 10 loosely measured ones, most in nitrides, by 0.43 eV on average (at worst 1.15 too low). HSE06 did about as well. None was of a halogen or in HfO₂, ZrO₂ or Al₂O₃, and a measured barrier can include trapping or be along a harder direction. The search can miss a lower form or path. A second one, with other random starts and twice the effort, moved 3 of 97 barriers by over 0.1 eV. VASP, on the same structures, came within 0.02 eV of 18 r²SCAN barriers of closed-shell defects in hosts with a gap, on average, and 0.11 at worst.", "doubts": ["Some of these results are doubtful; see the notes after them."], "migration_barrier_eV": {"r2SCAN": 2.58, "HSE06": 2.48}, "r2SCAN_barrier_is_for_travel": "in all three dimensions", "directions": {"about": "These are r²SCAN's as relaxed, and those by extent count from form A. Directions and planes are in the conventional cell, and stand for their equivalents, which together may span more dimensions than one path does. All but the lowest had a lighter search, and so are upper bounds.", "r2SCAN_barriers_by_extent_of_travel_eV": {"in all three dimensions": 2.58}}, "path": {"about": "Structures and energies here are r²SCAN's as relaxed, before the final single points, and energies count from form A. A letter stands for all of a form's copies by symmetry, and a hop may be taken either way. Up to five of the lowest forms are listed, with those on the path. Other atoms than those named may lie well off their sites.", "forms": {"A": {"r2SCAN_energy_eV": 0.0, "is": "Co between the sites. Nearest to the guest are 8 F at 2.15 to 2.17 Å."}, "B": {"r2SCAN_energy_eV": 1.2, "is": "Co 0.6 Å from a site of Ca, with a displaced Ca atom 3.1 Å from it. Nearest to the guest are 5 F at 1.98 to 2.07 Å."}, "C": {"r2SCAN_energy_eV": 2.22, "is": "Co on a site of F, with a displaced F atom 4.2 Å from it. Nearest to the guest are 6 F at 1.94 to 2.08 Å."}, "D": {"r2SCAN_energy_eV": 2.49, "is": "Co 0.9 Å from a site of F, with a displaced F atom 1.9 Å from it. Nearest to the guest are 5 F at 1.88 to 2.14 Å."}, "E": {"r2SCAN_energy_eV": 2.53, "is": "Co 0.3 Å from a site of F, with a displaced F atom 1.9 Å from it. Nearest to the guest are 6 F at 1.88 to 2.17 Å."}, "F": {"r2SCAN_energy_eV": 2.53, "is": "Co 0.5 Å from a site of F, with a displaced F atom 1.9 Å from it. Nearest to the guest are 5 F at 1.86 to 2.09 Å."}}, "hops": [{"hop": 1, "between": ["A", "C"], "largest_moves": "Co by 2.3 Å, F by 1.9 Å and F by 1.8 Å", "r2SCAN_energies_along_it_eV": [0.0, 0.31, 1.3, 2.48, 2.58, 2.55, 2.54, 2.55, 2.32, 2.22], "is_the_highest": true, "its_moments_or_occupations_change_on_the_way": true}, {"hop": 2, "between": ["F", "C"], "largest_moves": "F by 1.6 Å, F by 1.5 Å and Co by 0.4 Å", "r2SCAN_energies_along_it_eV": [2.53, 2.55, 2.53, 2.56, 2.41, 2.32, 2.22]}], "a_sequence_of_hops_that_repeats": [1, 2, 2, 1], "at_the_highest_saddle": "Nearest to the guest are 5 F at 1.86 to 2.05 Å.", "in_HSE06": "Its value is from another path than this one, which comes close in r²SCAN."}, "r2SCAN_as_relaxed_by_sites_in_the_supercell_eV": {"81": 2.86, "324": 2.58, "81, for the larger cell's form and saddle": 2.86}, "structures": {"about": "The cells are the host's r²SCAN ones. The atoms are those within 4.5 Å of the guest, in Å from it, as r²SCAN relaxed them. The saddle needn't lie beside the lowest form.", "space_group": "Fm-3m (225)", "conventional_cell_ang": [[5.439, 0.0, 0.0], [0.0, 5.439, 0.0], [0.0, 0.0, 5.439]], "supercell_ang": [[0.0, 0.0, 16.316], [16.316, 0.0, 0.0], [0.0, 16.316, 0.0]], "lowest_form": ["Co 0.00 0.00 0.00", "F 1.24 -1.25 -1.24", "F -1.25 -1.25 1.24", "F 1.25 1.25 1.25", "F -1.25 1.25 -1.25", "F -1.25 1.25 1.25", "F 1.25 1.25 -1.25", "F 1.25 -1.25 1.25", "F -1.25 -1.25 -1.25", "Ca 0.00 2.93 0.00", "Ca -2.93 0.00 0.00", "Ca 0.00 0.00 -2.93", "Ca 2.93 0.00 0.00", "Ca 0.00 0.00 2.93", "Ca 0.00 -2.93 0.00"], "highest_saddle": ["Co 0.00 0.00 0.00", "F -1.28 -1.27 0.46", "F 1.87 -0.38 -0.26", "F -0.39 1.87 -0.26", "F -0.34 -0.34 -1.97", "F -0.06 -0.06 2.05", "Ca 1.24 1.25 -2.01", "Ca 1.05 -2.15 1.29", "Ca -2.16 1.06 1.29", "Ca -1.95 -1.95 -1.62", "F 2.30 2.31 -0.37", "F -0.30 -3.35 -0.25", "F -3.36 -0.30 -0.25", "F 2.39 -0.58 2.40", "F -0.59 2.40 2.40", "F 2.30 -0.38 -3.06", "F -0.39 2.31 -3.06", "F 2.38 -3.13 -0.24", "F -3.13 2.38 -0.24", "Ca 3.67 0.94 1.13", "Ca 0.93 3.68 1.13", "F 2.24 2.24 2.40", "Ca 0.96 0.97 3.82", "F -0.43 -3.14 2.57", "F -3.14 -0.43 2.57", "F -0.46 -3.04 -3.00", "F -3.04 -0.45 -3.00", "Ca 3.70 -1.86 -1.69", "Ca -1.87 3.70 -1.69"]}, "notes_on_the_results": {"doubts": ["By the program's test, r²SCAN's top is a crossing of two electronic states, and not a smooth saddle."]}, "warnings_in_any_run_including_those_set_aside": {"cutoff_below_recommended": "The cutoff of 420 eV is below the recommended 500 eV.", "changed_orbitals": "An atom's p, d or f electrons moved to other orbitals or atoms between two SCF runs.", "changed_spin": "The magnetic moment of an atom or the cell changed by 0.3 Bohr magnetons between two SCF runs.", "neb_electronic_states": "The barrier may be based on energies from two different electronic states.", "band_order_not_read": "Two electronic states cross at the path's highest point.", "neb_end_point": "The first end point is at least 2.701 eV higher than another geometry on the same side of the energy maximum, so the barrier from this end point is underestimated."}, "run_times": ["a first look at one charge, with several r²SCAN relaxations side by side, in our DFT code (82 atoms): 399 s on 16 vCPUs (AMD EPYC).", "a stretch of the search, which is many r²SCAN relaxations and elastic bands, in our DFT code, 5 runs (82 atoms): 2,690 to 6,634 s each on 16 vCPUs (AMD EPYC).", "r²SCAN single point, in our DFT code, 4 runs (82 atoms): 20 to 35 s each on 16 vCPUs (AMD EPYC).", "a stretch of the search, which is many r²SCAN relaxations and elastic bands, in our DFT code, 5 runs (325 atoms): 3,659 to 9,058 s each on 32 vCPUs (AMD EPYC).", "r²SCAN single point, at the higher cutoff and on the finer mesh, in our DFT code, 5 runs (325 atoms): 346 to 980 s each on 16 vCPUs (AMD EPYC).", "relaxations in r²SCAN and then in HSE06, in our DFT code (82 atoms): 162 s on 16 vCPUs (AMD EPYC).", "elastic bands in r²SCAN and then in HSE06, with their ends' relaxations, in our DFT code, 4 runs (82 atoms): 1,137 to 5,627 s each on 16 vCPUs (AMD EPYC).", "elastic bands in r²SCAN and then in HSE06, with their ends' relaxations, in our DFT code (82 atoms): 1,572 s on 32 vCPUs (AMD EPYC).", "HSE06 single point, in our DFT code (82 atoms): 127 s on 16 vCPUs (AMD EPYC)."]}